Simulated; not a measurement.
{"formula": "La4Sn2P", "space_group": "C2/m", "property": "a calculation that gave no result", "of": {"calculation": "magnetocrystalline anisotropy", "settings": {"functional": "r2SCAN", "self-consistent": false}}, "method": {"name": "magnetocrystalline anisotropy, for the crystal as relaxed in r²SCAN", "program": "dft"}, "notes": ["The remaining notes are on the crystal's structure and ground state.", "r²SCAN can give a metal moments that are too large, or that the real one lacks, and can choose the wrong order."], "caution": "The crystal's structure or ground state is in some doubt; see the notes after the results.", "structure": {"cell": {"a": 12.403, "b": 4.654, "c": 9.165, "beta": 122.4}, "sites": [["La", "4i", 0.0887, 0, 0.3678], ["La", "4i", 0.329, 0, 0.9256], ["Sn", "4i", 0.3712, 0, 0.3384], ["P", "2a", 0, 0, 0]], "relaxed_in": "r²SCAN", "starting_structure": "a calculated one from the Alexandria database"}, "ground_state": {"method": "r²SCAN", "program": "dft", "energy_above_hull_meV_per_atom": 74, "magnetic_order": "ferromagnetic", "kind_of_order_is_decided_in_this_method": false}, "notes_on_the_results": {"notes": ["The anisotropy is not settled, since the spins' response to spin–orbit coupling could not be solved.", "The remaining notes are on the crystal's structure and ground state.", "The magnetic order is undecided, since a rougher run with opposed spins, which are slight within the atomic spheres, ended near or below parallel spins and wasn't followed up."]}, "run_times": {"this_calculation": ["r²SCAN single point with force-theorem magnetic anisotropy, stopped by an error (7 atoms, 192 k-points, spin-polarised): 43 s on 16 vCPUs (AMD EPYC)."]}}